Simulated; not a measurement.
{"formula": "CsGdTe2", "space_group": "R-3m", "property": "effective masses", "method": {"name": "r²SCAN+rVV10 without spin–orbit coupling or phonons, as the bare bands' conductivity masses, averaged over each edge's carriers at 300 K", "program": "The DFT code and BoltzTraP2 26.3.1", "known_error": "We have no test on magnets, whose masses depend strongly on the functional."}, "notes": ["A carrier's mass is the harmonic mean over directions.", "The distance to the next band is the least at one k-point, among the states within 0.1 eV of the edge.", "The masses are averaged over magnetic domains.", "Spin–orbit coupling on its heavy atoms can change the masses markedly.", "The moments are held in their order, which a real crystal may have lost at 300 K. Another order, even of nearly the same energy, can halve or double a heavy mass.", "The remaining notes are on the crystal's structure and ground state.", "The gap in r²SCAN+rVV10 is typically 20 to 30% too narrow, by our tests.", "With spin–orbit coupling a gap in r²SCAN+rVV10 is usually too narrow, so it needn't be nearer the real one than the gap without.", "r²SCAN+rVV10 can choose the wrong magnetic order, or give one to a crystal that really has none."], "values": {"electron_mass_mₑ": 0.55, "electron_masses_by_direction_mₑ": {"in the ab plane": 0.5, "along c": 0.7}, "electron_density_of_states_mass_mₑ": 0.95, "effective_density_of_conduction_states_at_300_K_per_cm3": 2.3e+19, "distance_to_the_next_conduction_band_of_its_spin_eV": 0.2, "hole_mass_mₑ": 0.62, "hole_masses_by_direction_mₑ": {"in the ab plane": 0.44, "along c": 3.0}, "hole_density_of_states_mass_mₑ": 1.2, "effective_density_of_valence_states_at_300_K_per_cm3": 3.2e+19, "distance_to_the_next_valence_band_of_its_spin_eV": 0.0}, "structure": {"cell": {"a": 4.541, "c": 26.573}, "sites": [["Cs", "3a", 0, 0, 0], ["Gd", "3b", 0, 0, 0.5], ["Te", "6c", 0, 0, 0.2309]], "relaxed_in": "r²SCAN+rVV10", "starting_structure": "a calculated one from the Alexandria database"}, "ground_state": {"method": "r²SCAN+rVV10", "program": "dft", "energy_above_hull_meV_per_atom": 0, "magnetic_order": "antiferromagnetic"}, "notes_on_the_results": {"notes": ["The magnetic cell is twice as large as the crystal's primitive cell. That folds the bands, so the next band can be the same one, brought from another wavevector."]}, "run_times": {"this_property": ["r²SCAN+rVV10 single point with band energies, 6 runs (8 atoms, 128 k-points, spin-polarised): from 12 s (bands at 58 k-points) to 36 s (bands at 288 k-points) on 16 vCPUs (AMD EPYC), summing to 2.2 min.", "BoltzTraP2, band interpolation and Boltzmann transport (8 atoms, 20 bands, 619 irreducible k-points): 44 s on 4 vCPUs (AMD EPYC).", "Together these used 38 vCPU-minutes."]}}